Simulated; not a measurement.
{"formula": "Cs2NaMg2H7", "space_group": "I4/mmm", "property": "relaxed structure and formation energy", "method": {"name": "r²SCAN+rVV10", "program": "dft", "known_error": "On layered crystals in our tests, it missed measured formation enthalpies by 0.08 eV per atom and volumes by 1.9% on average. Its competing phases and elements may have used any of our builds. Put on one zero, their energies agreed within 0.13 meV per atom in nine of ten, but about one magnetic run in fifty ended in another state."}, "notes": ["A learned potential took the relaxation's first steps, and DFT finished it. No distortion of lower symmetry was looked for, except any that an order of spins or orbitals brings, so the crystal may be unstable against one.", "The hull is built from a list of measured and predicted phases of these elements, in the same method. Most of those were relaxed by a learned potential and then loosely by DFT, which in a few left the potential's cell as it was.", "The formation energy leaves out zero-point energy, which matters with so much hydrogen.", "A label such as H1 counts that element's sites, in the structure's order.", "The formation energy is relative to bcc Cs, bcc Na, hcp Mg and H₂ molecules.", "Our list of phases has no other structure of this formula, so none was compared.", "The gap in r²SCAN+rVV10 is typically 20 to 30% too narrow, by our tests."], "values": {"formation_energy_eV_per_atom": -0.317, "energy_above_hull_meV_per_atom": 39, "cohesive_energy_eV_per_atom": 2.21, "band_gap_eV": 3.51, "gap_is_direct": false, "least_direct_gap_eV": 3.52, "density_g_per_cm3": 3.08, "volume_Å3_per_atom": 15.5, "magnetic_order": "none", "dimensions_of_bonding": 3, "is_polar": false, "nearest_neighbours_Å": {"Mg–H": 1.85, "Na–H": 2.75, "Cs–H": 2.9}, "neighbours": {"Cs": "9 H (4 at 2.90, 4 at 3.05 and 1 at 3.26 Å)", "Na": "12 H (8 at 2.75 and 4 at 2.89 Å) [NaH₁₂ cuboctahedron]", "Mg": "6 H (1 at 1.85, 1 at 1.94 and 4 at 2.04 Å) [MgH₆ octahedron, uneven bonds]", "H1": "2 Mg at 1.85 Å (180° apart) and 4 Na at 2.89 Å", "H2": "1 Mg at 1.94 Å and 5 Cs (4 at 2.90 and 1 at 3.26 Å)", "H3": "2 Mg at 2.04 Å (179° apart), 2 Na at 2.75 Å and 2 Cs at 3.05 Å"}, "shortest_distances_of_other_pairs_Å": {"Na–Mg": 3.43, "Cs–Mg": 3.66, "Mg–Mg": 3.71}, "lowest_mixture_of_other_formulas": [{"formula": "Cs4Mg3H10", "space_group": "Cmce", "share_of_atoms": 0.708, "formation_energy_eV_per_atom": -0.375, "structure_is_from": "the Materials Project"}, {"formula": "NaMgH3", "space_group": "Pnma", "share_of_atoms": 0.208, "formation_energy_eV_per_atom": -0.312, "structure_is_from": "the Materials Project"}, {"formula": "NaH", "space_group": "Fm-3m", "share_of_atoms": 0.083, "formation_energy_eV_per_atom": -0.3, "structure_is_from": "the Materials Project"}], "energy_above_that_mixture_meV_per_atom": 39}, "structure": {"cell": {"a": 4.084, "c": 22.3}, "sites": [["Cs", "4e", 0, 0, 0.1838], ["Na", "2a", 0, 0, 0], ["Mg", "4e", 0, 0, 0.4169], ["H", "2b", 0, 0, 0.5], ["H", "4e", 0, 0, 0.3299], ["H", "8g", 0, 0.5, 0.0824]], "relaxed_in": "r²SCAN+rVV10", "before_relaxation": {"source": "a calculated one from the Alexandria database", "space_group": "I4/mmm", "cell": {"a": 4.116, "c": 22.545}, "sites": [["Cs", "4e", 0, 0, 0.181], ["Na", "2a", 0, 0, 0], ["Mg", "4e", 0, 0, 0.4173], ["H", "2b", 0, 0, 0.5], ["H", "4e", 0, 0, 0.3308], ["H", "8g", 0, 0.5, 0.0817]]}}, "notes_on_the_results": {"notes": ["Through its 12 H, Na shares faces with 4 Na and 8 Mg, and corners with 4 Na. Through its 6 H, Mg shares faces with 4 Na, and corners with 5 Mg (Mg–H–Mg 179 to 180°). That count leaves out Cs.", "No moments survive from a start with parallel spins.", "The band gap is indirect, from a point near k = (0.46, 0, 0) to a point near k = (0.33, 0.33, 0). The least direct gap lies at the zone-boundary point k = (0.5, 0, 0.5). Here k is in the reciprocal axes of the conventional cell."]}, "run_times": {"relaxation_and_ground_state": ["The learned potential PET-MAD, first guess at the structure, which DFT may not use (12 atoms): 9 s on 4 vCPUs (AMD EPYC).", "r²SCAN+rVV10 single point, 2 runs (12 atoms): 9 s (243 k-points) and 10 s (49 k-points, spin-polarised) on 4 vCPUs (Intel Xeon).", "r²SCAN+rVV10 relaxation (12 atoms, 49 k-points, 6 steps): 12 s on 4 vCPUs (Intel Xeon).", "r²SCAN+rVV10 single point with band energies, 3 runs (12 atoms, 49 k-points): from 8 s (bands at 36 k-points) to 12 s (bands at 39 k-points) on 4 vCPUs (Intel Xeon), summing to 31 s.", "Together these used 4.7 vCPU-minutes."]}}